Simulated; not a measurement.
{"series": "Mo(PF3)3* → Mo(PF3)2* + PF3*, on the clean faces of conductors", "what_changes": "the face", "about": "These values are gathered from the members' own records, and the series may have further members that aren't given here. A pair of members is compared in the methods that have both. The methods disagree on it if two put it in opposite orders, each by more than any stated margin, and it's otherwise too close to tell if one is within that margin. Signs are counted likewise. A percentage is null where the mean size is within the margin. Agreement between methods doesn't show that they're right.", "quantities": [{"quantity": "the reaction's energy, in eV", "methods_and_checks": ["Plane-wave PAW DFT. rev-vdW-DF2 made the structures and vibrations, from starts that learned potentials proposed, and r²SCAN+rVV10, optB88-vdW and RPBE are single points on those structures. optB88-vdW is close kin to rev-vdW-DF2, so their agreement shows little, and RPBE has no dispersion, so it binds large fragments too weakly. A star marks what is adsorbed. Each fragment is alone in its cell on a clean face, where a film that grows is crowded and rough. Energies are electronic, with no zero-point energy unless they say so. Against 9 binding energies of H, O and small molecules on Ru, Rh and Ir, derived from measurements, the mean absolute error was 0.33 eV (29% of the mean size) in rev-vdW-DF2, 0.49 (43%) in r²SCAN+rVV10, 0.33 (29%) in optB88-vdW and 0.29 (25%) in RPBE. In rev-vdW-DF2, all of them were too strong. RPBE's error is mostly that of NH₃ and two alkanes, which it binds too weakly or not at all. In rev-vdW-DF2, 7 differences between them of over 0.2 eV (0.61 on average) were 25% off, and 100% had the right sign. So rev-vdW-DF2 missed our pass mark (0.2 eV and 25%, with differences under 50% off and 85% right in sign). Trends between faces are barely tested. No measured case had a halogen, a precursor or a large ligand, or was on Mo or a compound. In all 26 whole reactions that were checked against tabulated enthalpies (of metal halides, carbonyls and RuO₄), all four methods put the way from the gaseous precursor to the film too far uphill, by a mean 1.6 to 1.9 eV a molecule (47% to 57% of the mean size). Their spread doesn't show this error, and how it's shared among the steps is unknown."], "members": [{"member": "Mo(110)", "rev-vdW-DF2": -0.95, "r²SCAN+rVV10": -1.05, "optB88-vdW": -0.91, "RPBE": -1.03}, {"member": "Mo₃Si(110)", "rev-vdW-DF2": 0.13, "r²SCAN+rVV10": 0.24, "optB88-vdW": 0.15, "RPBE": -0.1}, {"member": "Mo₅Si₃(110)", "rev-vdW-DF2": 0.19, "r²SCAN+rVV10": 0.27, "optB88-vdW": 0.17, "RPBE": 0.0}, {"member": "hexagonal MoSi₂(10-11)", "rev-vdW-DF2": 0.36, "r²SCAN+rVV10": 0.33, "optB88-vdW": 0.42, "RPBE": 0.3}, {"member": "tetragonal MoSi₂(110)", "note": "Mo(PF3)3* has a ligand that touches its Mo only by another atom than the usual P, which is 3.66 Å away. Mo(PF3)2* has a ligand that touches its Mo only by another atom than the usual P, which is 3.63 Å away.", "rev-vdW-DF2": 0.14, "r²SCAN+rVV10": 0.24, "optB88-vdW": 0.12, "RPBE": -0.04}, {"member": "tetragonal MoSi₂(112)", "rev-vdW-DF2": 0.2, "r²SCAN+rVV10": 0.29, "optB88-vdW": 0.21, "RPBE": 0.09}, {"member": "β-Mo₂N(001)", "rev-vdW-DF2": -0.15, "r²SCAN+rVV10": -0.21, "optB88-vdW": -0.12, "RPBE": 0.61}], "agreement": {"margin": 0.05, "all methods but RPBE": {"on_each_member's_sign": {"agree": 7, "disagree": 0}, "on_each_pair's_order": {"agree": 14, "disagree": 0, "too_close_to_tell": 7}}, "all methods": {"on_each_member's_sign": {"agree": 3, "disagree": 2, "too_close_to_tell": 2}, "on_each_pair's_order": {"agree": 9, "disagree": 5, "too_close_to_tell": 7}}, "r²SCAN+rVV10 against rev-vdW-DF2": {"on_each_member's_sign": {"agree": 7, "disagree": 0}, "on_each_pair's_order": {"agree": 14, "disagree": 0, "too_close_to_tell": 7}, "mean_difference": 0.0271, "mean_absolute_difference_as_percent_of_the_mean_size": 26.9, "mean_absolute_difference_in_changes_between_members_as_percent_of_their_mean_size": 22.8}, "optB88-vdW against rev-vdW-DF2": {"on_each_member's_sign": {"agree": 7, "disagree": 0}, "on_each_pair's_order": {"agree": 17, "disagree": 0, "too_close_to_tell": 4}, "mean_difference": 0.0171, "mean_absolute_difference_as_percent_of_the_mean_size": 9.4, "mean_absolute_difference_in_changes_between_members_as_percent_of_their_mean_size": 8.1}, "RPBE against rev-vdW-DF2": {"on_each_member's_sign": {"agree": 3, "disagree": 2, "too_close_to_tell": 2}, "on_each_pair's_order": {"agree": 13, "disagree": 5, "too_close_to_tell": 3}, "mean_difference": -0.0129, "mean_absolute_difference_as_percent_of_the_mean_size": 75.9, "mean_absolute_difference_in_changes_between_members_as_percent_of_their_mean_size": 71.0}}}, {"quantity": "the barrier, as the rise from the reactants to the highest of them, the top and the products, in eV", "methods_and_checks": ["Plane-wave PAW DFT. rev-vdW-DF2 made the structures and vibrations, from starts that learned potentials proposed, and r²SCAN+rVV10, optB88-vdW and RPBE are single points on those structures. optB88-vdW is close kin to rev-vdW-DF2, so their agreement shows little, and RPBE has no dispersion, so it binds large fragments too weakly. A star marks what is adsorbed. Each fragment is alone in its cell on a clean face, where a film that grows is crowded and rough. Energies are electronic, with no zero-point energy unless they say so. Against 15 barriers of small molecules on Ru, Rh, Ir and NiAl, derived from measurements (three are those of functionals that match molecular beams, one of them RPBE), the mean absolute error was 0.41 eV (46% of the mean size) in rev-vdW-DF2, 0.50 (55%) in r²SCAN+rVV10, 0.35 (39%) in optB88-vdW and 0.16 (18%) in RPBE. On average rev-vdW-DF2 put the 7 from the gas 0.56 eV (77%) too low, the 5 splittings on the surface 0.29 eV (31%) too low and the 3 recombinations 0.28 eV (22%) too high. In rev-vdW-DF2, 29 differences between them of over 0.2 eV (0.87 on average) were 58% off, and 86% had the right sign. So rev-vdW-DF2 missed our pass mark (0.2 eV and 25%, with differences under 50% off and 85% right in sign). RPBE met it. Trends between faces are barely tested. No measured case had a halogen, a precursor or a large ligand, or was on Mo or a silicide. In all 26 whole reactions that were checked against tabulated enthalpies (of metal halides, carbonyls and RuO₄), all four methods put the way from the gaseous precursor to the film too far uphill, by a mean 1.6 to 1.9 eV a molecule (47% to 57% of the mean size). Their spread doesn't show this error, and how it's shared among the steps is unknown."], "members": [{"member": "Mo(110)", "note": "The saddle's mode hardly changes the reacting Mo–F distance, so it's mainly another motion, such as a turn, a slide or an approach to the slab.", "rev-vdW-DF2": 0.37, "r²SCAN+rVV10": 0.5, "optB88-vdW": 0.33, "RPBE": 0.15}, {"member": "Mo₃Si(110)", "rev-vdW-DF2": 1.26, "r²SCAN+rVV10": 1.48, "optB88-vdW": 1.21, "RPBE": 1.14}, {"member": "hexagonal MoSi₂(10-11)", "rev-vdW-DF2": 1.62, "r²SCAN+rVV10": 1.84, "optB88-vdW": 1.56, "RPBE": 1.56}, {"member": "tetragonal MoSi₂(110)", "note": "On the lowest proposed path DFT found no saddle, and its products relaxed straight back to the reactants. The path may rise further, so the barrier is a lower bound for it. Mo(PF3)3* has a ligand that touches its Mo only by another atom than the usual P, which is 3.66 Å away. Mo(PF3)2* has a ligand that touches its Mo only by another atom than the usual P, which is 3.63 Å away.", "rev-vdW-DF2": 0.14, "r²SCAN+rVV10": 0.24, "optB88-vdW": 0.13, "RPBE": 0.03}, {"member": "tetragonal MoSi₂(112)", "rev-vdW-DF2": 0.89, "r²SCAN+rVV10": 1.1, "optB88-vdW": 0.82, "RPBE": 0.76}, {"member": "β-Mo₂N(001)", "note": "Further bonds part past its top. ", "rev-vdW-DF2": 0.32, "r²SCAN+rVV10": 0.33, "optB88-vdW": 0.36, "RPBE": 0.71}], "agreement": {"margin": 0.05, "all methods but RPBE": {"on_each_member's_sign": {"agree": 6, "disagree": 0}, "on_each_pair's_order": {"agree": 14, "disagree": 0, "too_close_to_tell": 1}}, "all methods": {"on_each_member's_sign": {"agree": 5, "disagree": 0, "too_close_to_tell": 1}, "on_each_pair's_order": {"agree": 13, "disagree": 1, "too_close_to_tell": 1}}, "r²SCAN+rVV10 against rev-vdW-DF2": {"on_each_member's_sign": {"agree": 6, "disagree": 0}, "on_each_pair's_order": {"agree": 14, "disagree": 0, "too_close_to_tell": 1}, "mean_difference": 0.148, "mean_absolute_difference_as_percent_of_the_mean_size": 19.3, "mean_absolute_difference_in_changes_between_members_as_percent_of_their_mean_size": 13.9}, "optB88-vdW against rev-vdW-DF2": {"on_each_member's_sign": {"agree": 6, "disagree": 0}, "on_each_pair's_order": {"agree": 14, "disagree": 0, "too_close_to_tell": 1}, "mean_difference": -0.0317, "mean_absolute_difference_as_percent_of_the_mean_size": 5.9, "mean_absolute_difference_in_changes_between_members_as_percent_of_their_mean_size": 6.6}, "RPBE against rev-vdW-DF2": {"on_each_member's_sign": {"agree": 5, "disagree": 0, "too_close_to_tell": 1}, "on_each_pair's_order": {"agree": 13, "disagree": 0, "too_close_to_tell": 2}, "mean_difference": -0.0417, "mean_absolute_difference_as_percent_of_the_mean_size": 22.4, "mean_absolute_difference_in_changes_between_members_as_percent_of_their_mean_size": 30.4}}}]}